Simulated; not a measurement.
{"formula": "Ag2AuF6", "space_group": "P2_1/c", "property": "Bader charges", "method": {"name": "r²SCAN, with Bader's analysis of the density", "program": "our DFT code", "known_error": "In our tests on over 100 crystals, our DFT code's and VASP's mean charges of an element differed by 0.01 e in the median, and by about 0.3 e at most, in perchlorates, where our DFT code's match a calculation with all the electrons."}, "notes": ["Sites are numbered by element in the order of the structure's list, and are given only where an element's atoms differ by 0.05 e or more.", "A Bader charge is not an oxidation state: in a salt it's usually smaller, and in an alloy it also counts how the atoms share the space.", "Our own script averages the atoms' charges, and gives any maximum of the density on a bond between two like atoms of a non-metal or metalloid to those atoms.", "Electrons between the atoms, as in an electride, count as an atom's unless the density has a maximum there.", "The values leave out spin–orbit coupling.", "The remaining notes are on the crystal's structure and ground state.", "Without a U, r²SCAN can turn an insulating oxide or halide with moments into a metal.", "r²SCAN can give a metal moments that are too large, or that the real one lacks, and can choose the wrong order."], "caution": "The crystal's structure or ground state is in some doubt; see the notes after the results.", "values": {"mean_charges_e": {"Ag": 1.09, "Au": 1.51, "F": -0.61}, "charges_of_unlike_sites_e": {"F1": -0.59, "F2": -0.59, "F3": -0.66}, "mean_basin_volumes_Å3": {"Ag": 17.6, "Au": 18.9, "F": 13.5}}, "structure": {"cell": {"a": 6.585, "b": 6.96, "c": 6.498, "beta": 114.92}, "sites": [["Ag", "4e", 0.3605, 0.0683, 0.6674], ["Au", "2a", 0, 0, 0], ["F", "4e", 0.0001, 0.2212, 0.4792], ["F", "4e", 0.2704, 0.5222, 0.4498], ["F", "4e", 0.42, 0.1545, 0.3769]], "relaxed_in": "r²SCAN", "starting_structure": "a calculated one from the Alexandria database"}, "ground_state": {"method": "r²SCAN", "program": "our DFT code", "energy_above_hull_meV_per_atom": 62, "magnetic_order": "ferromagnetic", "kind_of_order_is_decided_in_this_method": false}, "notes_on_the_results": {"notes": ["The remaining notes are on the crystal's structure and ground state.", "The magnetic order is undecided, since the lowest states are too close to rank with confidence."]}, "run_times": {"this_property": ["Our DFT code, r²SCAN single point with Bader charges (18 atoms, 384 k-points, spin-polarised): 79 s on 16 vCPUs (AMD EPYC)."]}}